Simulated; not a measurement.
{"formula": "Gd3Si2S8Br", "space_group": "C2/c", "property": "lattice thermal conductivity", "of": {"temperature_K": 300}, "method": {"name": "harmonic phonons by finite displacements in r²SCAN", "program": "Our DFT code for the forces and phonopy 4.13 for the interpolation, with our own scripts for the force constants and sums", "known_error": "In our tests of r²SCAN, 11 of 136 crystals with a measured structure had an imaginary mode, and in 7 crystals whose lowest mode was at 20i to 73i cm⁻¹, VASP's lay within 9 cm⁻¹ of it."}, "notes": ["Wavevectors q are in the reciprocal axes of the conventional cell.", "The remaining notes are on the crystal's structure and ground state.", "The gap in r²SCAN is typically 20 to 30% too narrow, by our tests.", "r²SCAN can choose the wrong magnetic order, or give one to a crystal that really has none."], "caution": "Some of these results are doubtful; see the notes after them.", "structure": {"cell": {"a": 15.744, "b": 7.526, "c": 10.809, "beta": 100.19}, "sites": [["Gd", "4e", 0, 0.1335, 0.25], ["Gd", "8f", 0.2011, 0.3747, 0.6801], ["Si", "8f", 0.1569, 0.0372, 0.0227], ["S", "8f", 0.0678, 0.1693, 0.5315], ["S", "8f", 0.1421, 0.2559, 0.1398], ["S", "8f", 0.1442, 0.0959, 0.8293], ["S", "8f", 0.2175, 0.4352, 0.4121], ["Br", "4e", 0, 0.5139, 0.25]], "relaxed_in": "r²SCAN", "starting_structure": "a measured one from the Crystallography Open Database"}, "values": {"conductivity_W_per_m_K": null}, "ground_state": {"method": "r²SCAN", "program": "our DFT code", "energy_above_hull_meV_per_atom": 4, "magnetic_order": "antiferromagnetic", "kind_of_order_is_decided_in_this_method": false}, "notes_on_the_results": {"notes": ["No conductivity was calculated, since the Boltzmann equation needs every phonon to be real.", "There are imaginary modes at 1 of the 6 wavevectors that were calculated. The lowest calculated mode is 16i cm⁻¹ at the zone-boundary point q = (1, 0, 0). It has 55% of its kinetic energy on Gd, 24% on Br and 17% on S. Br moves furthest. So the crystal would probably distort at 0 K, unless zero-point motion prevents it. Heat can make such a structure stable, which harmonic phonons can't show.", "The remaining notes are on the crystal's structure and ground state.", "The magnetic order is undecided, since the lowest states are too close to rank with confidence."]}, "run_times": {"this_property": ["Our DFT code, r²SCAN single point, 194 runs (spin-polarised): from 43 s (28 atoms, 48 k-points) to 3.4 min (56 atoms, 24 k-points) on 16 vCPUs (AMD EPYC), summing to 5.8 h.", "Our DFT code, PBEsol single point (28 atoms, 18 k-points, spin-polarised): 35 s on 4 vCPUs (AMD EPYC).", "Our DFT code, PBEsol single point (28 atoms, 72 k-points, spin-polarised): 33 s on 16 vCPUs (AMD EPYC).", "Our DFT code, PBEsol relaxation (28 atoms, 18 k-points, spin-polarised, 7 steps): 22 s on 16 vCPUs (AMD EPYC).", "Our DFT code, PBEsol single point with band energies, 2 runs (28 atoms, 72 k-points, spin-polarised): 60 s (bands at 44 k-points) and 68 s (bands at 52 k-points) on 16 vCPUs (AMD EPYC).", "Our DFT code, PBEsol DFPT permittivity and Born charges with their ground state (28 atoms, 36 k-points, further k-points of its own for the field's response, spin-polarised): 4.0 min on 16 vCPUs (AMD EPYC).", "phonopy, phonon spectrum and thermal properties from given force constants (28 atoms): 11 s on 4 vCPUs (AMD EPYC).", "phonopy, phonon density of states from given force constants (28 atoms): 5 s on 4 vCPUs (AMD EPYC).", "Together these used 95 vCPU-hours."]}}